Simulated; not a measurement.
{"formula": "Na6O(SO4)2", "space_group": "Fm-3m", "property": "relaxed structure and formation energy", "method": {"name": "r²SCAN", "program": "dft", "known_error": "On oxides and halides in our tests, it missed measured formation enthalpies by 0.07 eV per atom and volumes by 1% on average. Its competing phases and elements may have used any of our builds. Put on one zero, their energies agreed within 0.13 meV per atom in nine of ten, but about one magnetic run in fifty ended in another state."}, "notes": ["A learned potential took the relaxation's first steps, and DFT finished it. No distortion of lower symmetry was looked for, except any that an order of spins or orbitals brings, so the crystal may be unstable against one.", "The hull is built from a list of measured and predicted phases of these elements, in the same method. Most of those were relaxed by a learned potential and then loosely by DFT, which in a few left the potential's cell as it was.", "A label such as O1 counts that element's sites, in the structure's order.", "The formation energy is relative to bcc Na, orthorhombic S₈ and O₂ molecules.", "Our list of phases has no other structure of this formula, so none was compared.", "The gap in r²SCAN is typically 20 to 30% too narrow, by our tests."], "values": {"formation_energy_eV_per_atom": -1.874, "energy_above_hull_meV_per_atom": 0, "cohesive_energy_eV_per_atom": 4.11, "band_gap_eV": 3.66, "gap_is_direct": false, "least_direct_gap_eV": 3.68, "density_g_per_cm3": 2.58, "volume_Å3_per_atom": 13.12, "magnetic_order": "none", "dimensions_of_bonding": 3, "is_polar": false, "nearest_neighbours_Å": {"S–O": 1.48, "Na–O": 2.28}, "neighbours": {"Na": "5 O (1 at 2.28 and 4 at 2.40 Å) [NaO₅ square pyramid]", "S": "4 O at 1.48 Å", "O1": "6 Na at 2.28 Å", "O2": "1 S at 1.48 Å and 3 Na at 2.40 Å"}, "shortest_distances_of_other_pairs_Å": {"Na–Na": 3.22}, "lowest_mixture_of_other_formulas": [{"formula": "Na2SO4", "space_group": "Fddd", "share_of_atoms": 0.824, "formation_energy_eV_per_atom": -1.969, "structure_is_from": "the Materials Project"}, {"formula": "Na2O", "space_group": "Fm-3m", "share_of_atoms": 0.176, "formation_energy_eV_per_atom": -1.356, "structure_is_from": "the Materials Project"}], "energy_above_that_mixture_meV_per_atom": -13}, "structure": {"cell": {"a": 9.627}, "sites": [["Na", "24e", 0.2367, 0, 0], ["S", "8c", 0.25, 0.25, 0.25], ["O", "4a", 0, 0, 0], ["O", "32f", 0.3389, 0.3389, 0.3389]], "relaxed_in": "r²SCAN", "before_relaxation": {"source": "a calculated one from the Materials Project", "space_group": "Fm-3m", "cell": {"a": 9.567}, "sites": [["Na", "24e", 0.2378, 0, 0], ["S", "8c", 0.25, 0.25, 0.25], ["O", "4a", 0, 0, 0], ["O", "32f", 0.3392, 0.3392, 0.3392]]}}, "notes_on_the_results": {"notes": ["Through its 5 O, Na shares edges with 4 Na, and corners with 5 Na (Na–O–Na 90 to 180°) and 4 S. Through its 4 O, S shares corners with 12 Na.", "The relaxed crystal is itself among the listed phases, one from the Materials Project, and the Materials Project or the COD lists a sample in its space group.", "No moments survive from a start with parallel spins.", "The band gap is indirect, from X to Γ. The least direct gap lies at Γ."]}, "run_times": {"relaxation_and_ground_state": ["r²SCAN single point, 2 runs (17 atoms): 7 s (6×6×6 k-mesh) and 10 s (4×4×4 k-mesh, spin-polarised) on 4 vCPUs (AMD EPYC).", "r²SCAN relaxation (17 atoms, 4×4×4 k-mesh, 5 steps): 9 s on 4 vCPUs (AMD EPYC).", "r²SCAN single point with band energies, 2 runs (17 atoms, 4×4×4 k-mesh): 7 s (bands at 5 k-points) and 9 s (bands at 20 k-points) on 4 vCPUs (AMD EPYC).", "Together these used 2.8 vCPU-minutes."]}}